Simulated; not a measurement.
{"formula": "MgAlSi", "space_group": "Pnma", "property": "orbital make-up of the electronic states", "method": {"name": "r²SCAN, with Löwdin's projections of the states", "program": "our DFT code", "known_error": "In our tests on 61 crystals, our DFT code and VASP agreed within 0.05 eV on a centre and 1 point on a share nine times in ten, but another choice of orbitals often changes a share by 10 to 60% of itself, and typically moves a centre by 0.1 eV, or by 0.3 for an early metal's d and 0.7 for a metal's p."}, "notes": ["Our DFT code projects the states on free atoms' orbitals, made orthogonal by Löwdin's method, and our own script averages over energy, so counts and shares are approximate.", "A shell's centre is the mean energy of the middle 80% of its filled states, over all its element's atoms, and its marks are the means around their 10% and 90% points. Its count includes its share of the bonds, so a formally empty shell has one too.", "Energies are from the Fermi level, and states are counted down to −17 eV. A shell may have gaps between its marks, so its centre is a mean and needn't be a level. Weight in a distant band can pull a mark far out, and the centre too.", "Densities of states are of both spins, and are converged to about 5%, except beside narrow peaks and in dips. Those at the Fermi level are averaged over about 0.1 eV, so beside a steep edge they take in its tail."], "caution": "Some of these results are doubtful; see the notes after them.", "structure": {"cell": {"a": 6.566, "b": 3.998, "c": 8.003}, "sites": [["Mg", "4c", 0.038, 0.25, 0.1743], ["Al", "4c", 0.1392, 0.25, 0.5674], ["Si", "4c", 0.2586, 0.25, 0.8783]], "relaxed_in": "r²SCAN", "starting_structure": "a calculated one from the Materials Project"}, "values": {"filled_shells": {"Al 3p": {"electrons_per_atom": 2.3, "centre_eV": -5.06, "lower_mark_eV": -9.9, "upper_mark_eV": -1.1}, "Si 3p": {"electrons_per_atom": 3.5, "centre_eV": -3.81, "lower_mark_eV": -6.9, "upper_mark_eV": -1.4}}, "states_at_the_fermi_level_per_eV_per_atom": 0.24, "mean_states_per_eV_per_atom_in_ranges_from_the_fermi_level": {"−1.5 to 0 eV": 0.26, "−0.3 to 0 eV": 0.26, "0 to 0.3 eV": 0.28, "0 to 1.5 eV": 0.4}, "shares_at_the_fermi_level_percent": {"Al 3p": 28, "Si 3p": 19, "the rest": 53}, "states_at_the_fermi_level_per_eV_per_atom_of_its_element": {"Al 3p": 0.2, "Si 3p": 0.14}}, "ground_state": {"method": "r²SCAN", "program": "our DFT code", "energy_above_hull_meV_per_atom": 77, "magnetic_order": "none"}, "notes_on_the_results": {"notes": ["Within 1.5 eV of the Fermi level the density of states, per eV and atom and averaged over about 0.1 eV, is highest (0.51) at the upper end of that range. Within 1.5 eV of the Fermi level it is lowest (0.23) at −1.00 eV.", "The rest of the states lies in shells that aren't named, such as most elements' outer s, or in no orbital, as between the atoms. At the Fermi level it is so large that the named shells are a poor description. Most metals' empty p shells aren't projected on, so their neighbours' counts and shares take in part of that weight."]}, "run_times": {"this_property": ["Our DFT code, r²SCAN single point with density of states (12 atoms, 270 k-points, 1,360-point k-mesh for the density of states): 19 s on 16 vCPUs (AMD EPYC)."]}}